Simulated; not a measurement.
{"formula": "PbYbF5", "space_group": "C2/c", "property": "electric field gradients and quadrupole couplings", "method": {"name": "r²SCAN", "program": "dft", "known_error": "In our tests on 74 crystals, none a known magnet or with a U, 83 quadrupole couplings lay typically 10% from the measured ones, but small ones can be far off, and in four salts with nearly degenerate d orbitals Fe's Mössbauer splittings were mostly 1.6 to 3 times too large."}, "notes": ["The gradients are for atoms at rest. Vzz is the tensor's principal value of largest size. A site's number counts its element's sites in the structure's order.", "Spin–orbit coupling is left out, which can move the gradients at and beside Pb and Yb. In our tests it moved some heavy elements' by next to nothing, and Bi's in Bi₂Se₃ by over half.", "We haven't compared a gradient at Pb with measurement, so the known error doesn't cover it.", "The gradients are those of the magnetic state, whose order, uneven filling of the orbitals or slight distortion can give a site a gradient or an asymmetry that the structure's symmetry forbids. Where it makes a site's atoms differ, the largest is given.", "The remaining notes are on the crystal's structure and ground state.", "r²SCAN binds trivalent Yb too weakly, by about 0.6 eV for each Yb atom beyond its usual error, and divalent YbCl₂ by 0.4, in our tests against measurement. It also puts Yb's filled 4f levels too high, which narrows the gap of a compound of divalent Yb or closes it.", "Beside the open 4f shell of trivalent Ce, Eu or Yb, the gap in r²SCAN usually opens at the 4f levels, and was 4 to 8 times too narrow in our tests on five oxides.", "With spin–orbit coupling a gap in r²SCAN is usually too narrow, so it needn't be nearer the real one than the gap without.", "r²SCAN can choose the wrong magnetic order, or give one to a crystal that really has none."], "caution": "The crystal's structure or ground state is in some doubt; see the notes after the results.", "structure": {"cell": {"a": 4.28, "b": 15.708, "c": 5.717, "beta": 93.13}, "sites": [["Pb", "4e", 0, 0.1755, 0.25], ["Yb", "4e", 0, 0.4256, 0.25], ["F", "4e", 0, 0.8811, 0.25], ["F", "8f", 0.0109, 0.3122, 0.0077], ["F", "8f", 0.2286, 0.4631, 0.598]], "relaxed_in": "r²SCAN", "starting_structure": "a guess, made by putting other elements into another crystal's structure, and relaxing or resizing it with learned potentials"}, "values": {"sites": {"Pb": {"Vzz_1e21_V_per_m2": 7.33, "asymmetry": 0.22}, "Yb": {"Vzz_1e21_V_per_m2": null}, "F1": {"Vzz_1e21_V_per_m2": 4.24, "asymmetry": 0.53, "Vzz_axis": "along a"}, "F2": {"Vzz_1e21_V_per_m2": -1.33, "asymmetry": 0.45, "Vzz_axis": "at 87° to its shortest bond (to Yb)"}, "F3": {"Vzz_1e21_V_per_m2": -4.13, "asymmetry": 0.46, "Vzz_axis": "at 79° to its shortest bond (to Yb)"}}}, "ground_state": {"method": "r²SCAN", "program": "dft", "energy_above_hull_meV_per_atom": 0, "magnetic_order": "ferromagnetic", "kind_of_order_is_decided_in_this_method": false}, "notes_on_the_results": {"notes": ["In 10²¹ V/m², Vzz comes out as +10.0 (asymmetry 0.23) at Yb. That isn't given as a value, since the f shell may be partly filled, and this calculation can't be relied on for which of its orbitals are filled.", "By Löwdin's projections, F1's p orbital along the axis of Vzz holds 1.85 electrons, and the two across it 1.89 each on average; F2's p orbital along the axis of Vzz holds 1.88 electrons, and the two across it 1.87 each on average; F3's p orbital along the axis of Vzz holds 1.90 electrons, and the two across it 1.85 each on average. These counts move charge from anions to cations, so they compare only between sites with like neighbours, and to about 0.03 electron. In our tests an imbalance of under 0.2 electron followed the gradient poorly.", "The remaining notes are on the crystal's structure and ground state.", "The magnetic order is undecided, since the lowest states are too close to rank with confidence."]}, "run_times": {"this_property": ["r²SCAN single point with electric field gradients (14 atoms, 216 k-points, spin-polarised): 34 s on 16 vCPUs (AMD EPYC).", "r²SCAN single point (14 atoms, 216 k-points, spin-polarised): 72 s on 16 vCPUs (Intel Xeon).", "Together these used 28 vCPU-minutes."]}}